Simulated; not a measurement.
{"formula": "Ca2IrPd3Ga4", "space_group": "P-4m2", "property": "plasma frequency and Fermi velocity", "method": {"name": "r²SCAN", "program": "The DFT code and BoltzTraP2 26.3.1", "known_error": "In our tests on 28 metals, its plasma frequencies missed the measured ones by 13% in the median and were mostly too high, most of all in the magnets Fe and FeSn, at 1.7 and 2.6 times the measured."}, "notes": ["BoltzTraP2 interpolated the bands from 126 irreducible k-points. The sums over the Fermi surface are at 300 K, without spin–orbit coupling. The plasma frequency is Drude's, unscreened. All electrons are taken to have one mean free path λ, which isn't calculated. Correlations that make electrons heavier are left out."], "values": {"plasma_frequency_eV": 4.29, "rms_fermi_velocity_1e5_m_per_s": 5.82, "resistivity_times_mean_free_path_1e-16_ohm_m2": 16.6, "lowest_plasma_frequency_eV": 3.93, "highest_plasma_frequency_eV": 4.46, "resistivity_times_mean_free_path_along_best_axis_1e-16_ohm_m2": 15.0, "resistivity_times_mean_free_path_along_worst_axis_1e-16_ohm_m2": 21.3}, "structure": {"cell": {"a": 4.235, "c": 10.346}, "sites": [["Ca", "2g", 0, 0.5, 0.243], ["Ir", "1a", 0, 0, 0], ["Pd", "1b", 0.5, 0.5, 0], ["Pd", "2g", 0, 0.5, 0.6342], ["Ga", "1c", 0.5, 0.5, 0.5], ["Ga", "1d", 0, 0, 0.5], ["Ga", "2g", 0, 0.5, 0.874]], "relaxed_in": "r²SCAN", "starting_structure": "a calculated one from the Alexandria database"}, "ground_state": {"method": "r²SCAN", "program": "dft", "energy_above_hull_meV_per_atom": 26, "magnetic_order": "none"}, "notes_on_the_results": {"notes": ["The plasma frequency is 4.46 eV in the ab plane and 3.93 along c, with a root mean square of 4.29. On their own k-mesh, these sums have 0.39 states per eV and atom at the Fermi level.", "The resistivity times λ is 15.0 × 10⁻¹⁶ Ω m² in the ab plane and 21.3 along c, with a harmonic mean of 16.6."]}, "run_times": {"this_property": ["r²SCAN single point with band energies (10 atoms, 256 k-points, bands at 50 k-points): 47 s on 4 vCPUs (AMD EPYC).", "r²SCAN single point with band energies, 2 runs (10 atoms, 256 k-points): 16 s (bands at 126 k-points) and 30 s (bands at 320 k-points) on 16 vCPUs (AMD EPYC).", "BoltzTraP2, band interpolation and Boltzmann transport, 2 runs (10 atoms, 10 bands): 7 s (50 irreducible k-points) and 7 s (126 irreducible k-points) on 4 vCPUs (AMD EPYC).", "Together these used 16 vCPU-minutes."]}}